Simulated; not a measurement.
{"formula": "Mn2HfTaO8", "space_group": "Cmmm", "property": "relaxed structure and formation energy", "method": {"name": "r²SCAN+U (U = 1.7 eV on Mn)", "program": "dft", "known_error": "On oxides and halides with a U in our tests, it missed measured formation enthalpies by 0.03 eV per atom and volumes by 1% on average. Its competing phases and elements may have used any of our builds. Put on one zero, their energies agreed within 0.13 meV per atom in nine of ten, but about one magnetic run in fifty ended in another state."}, "notes": ["A learned potential took the relaxation's first steps, and DFT finished it. No distortion of lower symmetry was looked for, except any that an order of spins or orbitals brings, so the crystal may be unstable against one.", "The values with spin–orbit coupling rest on a further run, with no atom moved and the spins started along c. All the others leave it out.", "The hull is built from a list of measured and predicted phases of these elements, in the same method. Most of those were relaxed by a learned potential and then loosely by DFT, which in a few left the potential's cell as it was.", "The energies of the metals with a U, and of O₂, F₂ and Cl₂, each have a shift that is fitted to measured formation enthalpies.", "The states at the Fermi level are averaged over about 0.1 eV.", "A label such as O1 counts that element's sites, in the structure's order.", "Our list of phases has no other structure of this formula, so none was compared.", "r²SCAN+U can choose the wrong magnetic order, or give one to a crystal that really has none."], "caution": "Some of these results are doubtful; see the notes after them.", "structure": {"cell": {"a": 6.535, "b": 6.656, "c": 6.093}, "sites": [["Mn", "4k", 0, 0, 0.2502], ["Hf", "2b", 0.5, 0, 0], ["Ta", "2c", 0.5, 0, 0.5], ["O", "4g", 0.1827, 0, 0], ["O", "4h", 0.1909, 0, 0.5], ["O", "8n", 0, 0.3025, 0.26]], "relaxed_in": "r²SCAN+U (U = 1.7 eV on Mn)", "before_relaxation": {"source": "a calculated one from the Alexandria database", "space_group": "Cmmm", "cell": {"a": 6.614, "b": 6.764, "c": 6.159}, "sites": [["Mn", "4k", 0, 0, 0.25], ["Hf", "2b", 0.5, 0, 0], ["Ta", "2c", 0.5, 0, 0.5], ["O", "4g", 0.1853, 0, 0], ["O", "4h", 0.1923, 0, 0.5], ["O", "8n", 0, 0.3051, 0.2593]]}}, "values": {"formation_energy_eV_per_atom": -2.72, "energy_above_hull_meV_per_atom": 71, "band_gap_eV": 0.0, "states_at_fermi_level_per_eV_per_atom": 0.15, "unenhanced_sommerfeld_coefficient_mJ_per_K2_per_mol_of_atoms": 0.35, "density_g_per_cm3": 7.49, "volume_Å3_per_atom": 11.04, "magnetic_order": "antiferromagnetic", "kind_of_order_is_decided_in_this_method": true, "net_moment_μB_per_formula_unit": 0.0, "formation_energy_with_spin_orbit_eV_per_atom": -2.719, "band_gap_with_spin_orbit_eV": 0.0, "states_at_fermi_level_with_spin_orbit_per_eV_per_atom": 0.15, "dimensions_of_bonding": 3, "is_polar": false, "nearest_neighbours_Å": {"Mn–O": 1.94, "Ta–O": 1.97, "Hf–O": 2.06}, "neighbours": {"Mn": "6 O (2 at 1.94, 2 at 1.97 and 2 at 2.01 Å) [MnO₆ octahedron, angles 76 to 103°]", "Hf": "6 O (4 at 2.06 and 2 at 2.07 Å) [HfO₆ octahedron, angles 79 to 101°]", "Ta": "6 O (4 at 1.97 and 2 at 2.02 Å) [TaO₆ octahedron, angles 84 to 96°]", "O1": "2 Mn at 1.94 Å and 1 Hf at 2.07 Å", "O2": "2 Mn at 1.97 Å and 1 Ta at 2.02 Å", "O3": "1 Ta at 1.97 Å, 1 Mn at 2.01 Å and 1 Hf at 2.06 Å"}, "shortest_distances_of_other_pairs_Å": {"Mn–Mn": 3.04, "Hf–Ta": 3.05, "Mn–Ta": 3.6, "Mn–Hf": 3.61}, "lowest_mixture_of_other_formulas": [{"formula": "MnTaO4", "space_group": "P-1", "share_of_atoms": 0.5, "formation_energy_eV_per_atom": -2.714, "structure_is_from": "the Materials Project"}, {"formula": "HfO2", "space_group": "P2_1/c", "share_of_atoms": 0.25, "formation_energy_eV_per_atom": -3.9, "structure_is_from": "the Materials Project"}, {"formula": "MnO2", "space_group": "P4_2/mnm", "share_of_atoms": 0.25, "formation_energy_eV_per_atom": -1.836, "structure_is_from": "the Materials Project"}], "energy_above_that_mixture_meV_per_atom": 71}, "notes_on_the_results": {"notes": ["Through its 6 O, Mn shares edges with 2 Mn, and corners with 4 Hf and 4 Ta. Through its 6 O, Hf shares edges with 2 Ta, and corners with 8 Mn. Through its 6 O, Ta shares edges with 2 Hf, and corners with 8 Mn.", "The formation energy is relative to Mn's fitted energy, hcp Hf, bcc Ta and O₂'s fitted energy.", "Occupations of the d shells' natural orbitals, out of 1 for each spin, with U = 1.7 eV on Mn: Mn, majority 0.99 × 3, 0.74, 0.48 and minority 0.27, 0.22, 0.09 × 2, 0.08.", "The electrons with a U may settle in several states, and this is the lowest that a search found in this cell.", "Its Fermi level lies about 0.7 eV above a gap of about 0.5 eV, with 2 electrons between them for every 24 atoms.", "The crystal comes out as a metal with its U, which suits insulators: a U favours moments, and an order of charges or orbitals that would open a gap can be missed."]}, "run_times": {"relaxation_and_ground_state": ["The learned potential PET-OMat, first guess at the structure, which DFT may not use (12 atoms): 9 s on 4 vCPUs (AMD EPYC).", "r²SCAN+U single point, 10 runs (spin-polarised): from 12 s (12 atoms, 72 k-points) to 21 s (12 atoms, 200 k-points, light settings) on 4 vCPUs (AMD EPYC), summing to 2.6 min.", "r²SCAN+U single point, 12 runs (spin-polarised): from 10 s (24 atoms, 100 k-points, light settings) to 35 s (24 atoms, 320 k-points) on 16 vCPUs (AMD EPYC), summing to 3.1 min.", "r²SCAN+U search for the lowest filling of the orbitals, 2 runs (3×3×3 k-mesh, spin-polarised, light settings): 29 s (24 atoms) and 76 s (12 atoms) on 4 vCPUs (AMD EPYC).", "r²SCAN+U relaxation, 2 runs (spin-polarised, 6 steps): 17 s (12 atoms, 300 k-points) and 37 s (24 atoms, 150 k-points) on 16 vCPUs (AMD EPYC).", "r²SCAN+U single point with band energies (24 atoms, 320 k-points, bands at 174 k-points, spin-polarised): 65 s on 16 vCPUs (AMD EPYC).", "r²SCAN+U single point with density of states (24 atoms, 5×5×5 k-mesh, 10×10×10 k-mesh for the density of states, spin-polarised): 35 s on 16 vCPUs (AMD EPYC).", "r²SCAN+U+SOC single point with density of states (24 atoms, 5×5×5 k-mesh, 10×10×10 k-mesh for the density of states): 2.6 min on 16 vCPUs (AMD EPYC).", "Together these used 2.5 vCPU-hours."]}}